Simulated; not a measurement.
{"formula": "CaHfIrO6", "space_group": "P-31c", "property": "altermagnetism and spin splitting", "method": {"name": "r²SCAN", "program": "dft", "known_error": "Its classing of a given order agreed with a second analysis for all 137 antiferromagnets in our tests, so it is as sure as the calculated order and structure."}, "notes": ["These values belong to the calculated collinear order, which may well not be the real one, and another order would have others.", "The values leave out spin–orbit coupling.", "The remaining notes are on the crystal's structure and ground state.", "With spin–orbit coupling a gap in r²SCAN is usually too narrow, so it needn't be nearer the real one than the gap without.", "The magnetic orders were compared without spin–orbit coupling, which is strong on Ir, and can change which is lowest.", "r²SCAN can choose the wrong magnetic order, or give one to a crystal that really has none."], "caution": "The crystal's structure or ground state is in some doubt; see the notes after the results.", "values": {"is_altermagnet": false, "largest_spin_moment_within_a_sphere_μB": 1.15}, "structure": {"cell": {"a": 5.295, "c": 9.89}, "sites": [["Ca", "2b", 0, 0, 0], ["Hf", "2c", "1/3", "2/3", 0.25], ["Ir", "2d", "2/3", "1/3", 0.25], ["O", "12i", 0.0209, 0.3739, 0.6412]], "relaxed_in": "r²SCAN", "starting_structure": "a calculated one from the Alexandria database"}, "ground_state": {"method": "r²SCAN", "program": "dft", "energy_above_hull_meV_per_atom": 69, "magnetic_order": "antiferromagnetic", "kind_of_order_is_decided_in_this_method": false}, "notes_on_the_results": {"notes": ["In the calculated order, spins are opposed in 2/3 of the Ir–Ir pairs at 5.29 Å and in 2/3 at 5.81 Å. The real crystal's pattern can be another.", "It isn't an altermagnet, since a translation takes one spin's atoms to the other's, which makes the two spins' bands the same at every k-point. None of the orders that were searched is one.", "The remaining notes are on the crystal's structure and ground state.", "The magnetic order is undecided, since the states that were compared may fill their orbitals differently.", "The ground state's band edges weren't searched for again with spin–orbit coupling, so its gap with that may be too wide.", "Without a U, the gap in r²SCAN of a compound with moments on an open d shell can be several times too narrow."]}}